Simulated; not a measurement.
{"series": "the step X–H + H′₂ → X–H′ + HH′ (X is the site's own atom), at the dangling bonds in a stack of Al₂O₃ on As-terminated GaAs(001)", "what_changes": "the site", "about": "These values are gathered from the members' own records, and the series may have further members that aren't given here. A pair of members is compared in the methods that have both. The methods disagree on it if two put it in opposite orders, each by more than any stated margin, and it's otherwise too close to tell if one is within that margin. Signs are counted likewise. A percentage is null where the mean size is within the margin. Agreement between methods doesn't show that they're right.", "quantities": [{"quantity": "the barrier from the start, in eV", "methods_and_checks": ["Plane-wave PAW DFT, with waves that fade out about a cutoff of 510 eV and end at 561, the one k-point (¼, ¼, ¼) and 0.01 eV of Gaussian smearing. A learned potential proposed each route, and r²SCAN and HSE06 each relaxed its ends and its elastic band, unless a member's note says otherwise. The other hybrids are single points on HSE06's path, and the other functionals on r²SCAN's. Each member has its own lowest route, so the partner atoms can differ, as well as what the series changes. A route has a start and an end. Each is this route's own local minimum, with the reactants or the products side by side, and their lowest form can lie well under it. Against 10 measured activation energies of H₂'s reaction with dangling bonds and of the H's loss, with zero-point terms, HSE06 was 0.35 eV off on average (16% of their size). That missed our marks, but beat predicting no change between like cases. The others' mean misses were: HISS 0.36 eV (17%), r²SCAN 0.39 eV (18%). At the Si and Ge of a channel, its barriers counted from H₂ in the gas were on average 0.33 eV too low (21%), and its energies to free an H atom 0.48 eV too high (18%). Some of the measured barriers count from H₂ dissolved in the oxide, which could move that first error by 0.1 eV (6%) either way. Those are all in Si, SiGe, SiC or SiO₂, and no other material's, passivant's or step's energy was checked. On Al₂O₃ on As-terminated GaAs(001): Its faces' As was allowed to bond to the film's metal but not to O, which sets a large dipole. Eight As atoms there are threefold. In HSE06 the film's bands, and probably its defects' levels with them, lie 1.0 eV lower against the channel than on a cation-terminated (001) face, and the barrier for electrons is 0.4 eV in place of 1.4. Measured barriers are nearer the latter."], "members": [{"member": "a dangling bond on As, backed by two Ga and one Al, at H107, 1.0 Å into the GaAs from interface 2, the lower As-terminated (001) face of GaAs under Al₂O₃", "note": "In HSE06 the path passes a well of at least 0.24 eV, so it is more than one step, and only one of its tops was climbed.", "HSE06": 1.51, "HISS": 1.59, "r²SCAN": 1.53, "r²SCAN+rVV10": 1.57, "RPBE": 1.49}, {"member": "a dangling bond on As, backed by two Ga and one As, at H108, 1.6 Å into the GaAs from interface 2, the lower As-terminated (001) face of GaAs under Al₂O₃", "note": "In HSE06 and r²SCAN the program warned that an end may lie above its minimum, which would make the barrier from it too low. In HSE06 the path passes a well of at least 1.02 eV, so it is more than one step, and only one of its tops was climbed. In HSE06 the path dips at least 0.06 eV under its start on that side of the top, so the barrier from that dip is higher. In HSE06 the path dips at least 0.99 eV under its end on that side of the top, so the barrier from that dip is higher. In r²SCAN the path from the start has to climb at least 0.96 eV out of a well past the top, which is more than its barrier. So no rate is given that way. In r²SCAN the path passes a well of at least 0.96 eV, so it is more than one step, and only one of its tops was climbed. In r²SCAN the path dips at least 0.91 eV under its end on that side of the top, so the barrier from that dip is higher.", "HSE06": 0.83, "HISS": 1.0, "r²SCAN": 0.67, "r²SCAN+rVV10": 0.67, "RPBE": 0.63}, {"member": "a dangling bond on As, backed by two Ga, at H106, 0.7 Å into the GaAs from interface 1, the upper As-terminated (001) face of GaAs under Al₂O₃", "note": "In HSE06 and r²SCAN the program warned that an end may lie above its minimum, which would make the barrier from it too low. In HSE06 the path passes a well of at least 0.68 eV, so it is more than one step, and only one of its tops was climbed. In HSE06 the path dips at least 0.55 eV under its start on that side of the top, so the barrier from that dip is higher. In r²SCAN the path passes a well of at least 0.90 eV, so it is more than one step, and only one of its tops was climbed. In r²SCAN the path dips at least 0.55 eV under its end on that side of the top, so the barrier from that dip is higher.", "HSE06": 1.12, "HISS": 1.38, "r²SCAN": 1.05, "r²SCAN+rVV10": 1.03, "RPBE": 0.74}], "agreement": {"margin": 0.05, "all methods": {"on_each_member's_sign": {"agree": 3, "disagree": 0}, "on_each_pair's_order": {"agree": 3, "disagree": 0}}, "HISS against HSE06": {"on_each_member's_sign": {"agree": 3, "disagree": 0}, "on_each_pair's_order": {"agree": 3, "disagree": 0}, "mean_difference": 0.17, "mean_absolute_difference_as_percent_of_the_mean_size": 14.7, "mean_absolute_difference_in_changes_between_members_as_percent_of_their_mean_size": 26.5}, "r²SCAN against HSE06": {"on_each_member's_sign": {"agree": 3, "disagree": 0}, "on_each_pair's_order": {"agree": 3, "disagree": 0}, "mean_difference": -0.07, "mean_absolute_difference_as_percent_of_the_mean_size": 7.2, "mean_absolute_difference_in_changes_between_members_as_percent_of_their_mean_size": 26.5}, "r²SCAN+rVV10 against HSE06": {"on_each_member's_sign": {"agree": 3, "disagree": 0}, "on_each_pair's_order": {"agree": 3, "disagree": 0}, "mean_difference": -0.0633, "mean_absolute_difference_as_percent_of_the_mean_size": 9.0, "mean_absolute_difference_in_changes_between_members_as_percent_of_their_mean_size": 32.4}, "RPBE against HSE06": {"on_each_member's_sign": {"agree": 3, "disagree": 0}, "on_each_pair's_order": {"agree": 3, "disagree": 0}, "mean_difference": -0.2, "mean_absolute_difference_as_percent_of_the_mean_size": 17.3, "mean_absolute_difference_in_changes_between_members_as_percent_of_their_mean_size": 52.9}}}, {"quantity": "the reverse barrier, in eV", "methods_and_checks": ["Plane-wave PAW DFT, with waves that fade out about a cutoff of 510 eV and end at 561, the one k-point (¼, ¼, ¼) and 0.01 eV of Gaussian smearing. A learned potential proposed each route, and r²SCAN and HSE06 each relaxed its ends and its elastic band, unless a member's note says otherwise. The other hybrids are single points on HSE06's path, and the other functionals on r²SCAN's. Each member has its own lowest route, so the partner atoms can differ, as well as what the series changes. A route has a start and an end. Each is this route's own local minimum, with the reactants or the products side by side, and their lowest form can lie well under it. Against 10 measured activation energies of H₂'s reaction with dangling bonds and of the H's loss, with zero-point terms, HSE06 was 0.35 eV off on average (16% of their size). That missed our marks, but beat predicting no change between like cases. The others' mean misses were: HISS 0.36 eV (17%), r²SCAN 0.39 eV (18%). At the Si and Ge of a channel, its barriers counted from H₂ in the gas were on average 0.33 eV too low (21%), and its energies to free an H atom 0.48 eV too high (18%). Some of the measured barriers count from H₂ dissolved in the oxide, which could move that first error by 0.1 eV (6%) either way. Those are all in Si, SiGe, SiC or SiO₂, and no other material's, passivant's or step's energy was checked. On Al₂O₃ on As-terminated GaAs(001): Its faces' As was allowed to bond to the film's metal but not to O, which sets a large dipole. Eight As atoms there are threefold. In HSE06 the film's bands, and probably its defects' levels with them, lie 1.0 eV lower against the channel than on a cation-terminated (001) face, and the barrier for electrons is 0.4 eV in place of 1.4. Measured barriers are nearer the latter."], "members": [{"member": "a dangling bond on As, backed by two Ga and one Al, at H107, 1.0 Å into the GaAs from interface 2, the lower As-terminated (001) face of GaAs under Al₂O₃", "note": "In HSE06 the path passes a well of at least 0.24 eV, so it is more than one step, and only one of its tops was climbed.", "HSE06": 1.7, "HISS": 1.78, "r²SCAN": 1.71, "r²SCAN+rVV10": 1.74, "RPBE": 1.66}, {"member": "a dangling bond on As, backed by two Ga and one As, at H108, 1.6 Å into the GaAs from interface 2, the lower As-terminated (001) face of GaAs under Al₂O₃", "note": "In HSE06 and r²SCAN the program warned that an end may lie above its minimum, which would make the barrier from it too low. In HSE06 the path passes a well of at least 1.02 eV, so it is more than one step, and only one of its tops was climbed. In HSE06 the path dips at least 0.06 eV under its start on that side of the top, so the barrier from that dip is higher. In HSE06 the path dips at least 0.99 eV under its end on that side of the top, so the barrier from that dip is higher. In r²SCAN the path from the start has to climb at least 0.96 eV out of a well past the top, which is more than its barrier. So no rate is given that way. In r²SCAN the path passes a well of at least 0.96 eV, so it is more than one step, and only one of its tops was climbed. In r²SCAN the path dips at least 0.91 eV under its end on that side of the top, so the barrier from that dip is higher.", "HSE06": 0.83, "HISS": 1.0, "r²SCAN": 0.67, "r²SCAN+rVV10": 0.67, "RPBE": 0.63}, {"member": "a dangling bond on As, backed by two Ga, at H106, 0.7 Å into the GaAs from interface 1, the upper As-terminated (001) face of GaAs under Al₂O₃", "note": "In HSE06 and r²SCAN the program warned that an end may lie above its minimum, which would make the barrier from it too low. In HSE06 the path passes a well of at least 0.68 eV, so it is more than one step, and only one of its tops was climbed. In HSE06 the path dips at least 0.55 eV under its start on that side of the top, so the barrier from that dip is higher. In r²SCAN the path passes a well of at least 0.90 eV, so it is more than one step, and only one of its tops was climbed. In r²SCAN the path dips at least 0.55 eV under its end on that side of the top, so the barrier from that dip is higher.", "HSE06": 1.14, "HISS": 1.43, "r²SCAN": 1.11, "r²SCAN+rVV10": 1.09, "RPBE": 0.77}], "agreement": {"margin": 0.05, "all methods": {"on_each_member's_sign": {"agree": 3, "disagree": 0}, "on_each_pair's_order": {"agree": 3, "disagree": 0}}, "HISS against HSE06": {"on_each_member's_sign": {"agree": 3, "disagree": 0}, "on_each_pair's_order": {"agree": 3, "disagree": 0}, "mean_difference": 0.18, "mean_absolute_difference_as_percent_of_the_mean_size": 14.7, "mean_absolute_difference_in_changes_between_members_as_percent_of_their_mean_size": 24.1}, "r²SCAN against HSE06": {"on_each_member's_sign": {"agree": 3, "disagree": 0}, "on_each_pair's_order": {"agree": 3, "disagree": 0}, "mean_difference": -0.06, "mean_absolute_difference_as_percent_of_the_mean_size": 5.4, "mean_absolute_difference_in_changes_between_members_as_percent_of_their_mean_size": 19.5}, "r²SCAN+rVV10 against HSE06": {"on_each_member's_sign": {"agree": 3, "disagree": 0}, "on_each_pair's_order": {"agree": 3, "disagree": 0}, "mean_difference": -0.0567, "mean_absolute_difference_as_percent_of_the_mean_size": 6.8, "mean_absolute_difference_in_changes_between_members_as_percent_of_their_mean_size": 23.0}, "RPBE against HSE06": {"on_each_member's_sign": {"agree": 3, "disagree": 0}, "on_each_pair's_order": {"agree": 3, "disagree": 0}, "mean_difference": -0.203, "mean_absolute_difference_as_percent_of_the_mean_size": 16.6, "mean_absolute_difference_in_changes_between_members_as_percent_of_their_mean_size": 37.9}}}, {"quantity": "the reaction energy, in eV", "methods_and_checks": ["Plane-wave PAW DFT, with waves that fade out about a cutoff of 510 eV and end at 561, the one k-point (¼, ¼, ¼) and 0.01 eV of Gaussian smearing. A learned potential proposed each route, and r²SCAN and HSE06 each relaxed its ends and its elastic band, unless a member's note says otherwise. The other hybrids are single points on HSE06's path, and the other functionals on r²SCAN's. Each member has its own lowest route, so the partner atoms can differ, as well as what the series changes. A route has a start and an end. Each is this route's own local minimum, with the reactants or the products side by side, and their lowest form can lie well under it. Against 10 measured activation energies of H₂'s reaction with dangling bonds and of the H's loss, with zero-point terms, HSE06 was 0.35 eV off on average (16% of their size). That missed our marks, but beat predicting no change between like cases. The others' mean misses were: HISS 0.36 eV (17%), r²SCAN 0.39 eV (18%). At the Si and Ge of a channel, its barriers counted from H₂ in the gas were on average 0.33 eV too low (21%), and its energies to free an H atom 0.48 eV too high (18%). Some of the measured barriers count from H₂ dissolved in the oxide, which could move that first error by 0.1 eV (6%) either way. Those are all in Si, SiGe, SiC or SiO₂, and no other material's, passivant's or step's energy was checked. On Al₂O₃ on As-terminated GaAs(001): Its faces' As was allowed to bond to the film's metal but not to O, which sets a large dipole. Eight As atoms there are threefold. In HSE06 the film's bands, and probably its defects' levels with them, lie 1.0 eV lower against the channel than on a cation-terminated (001) face, and the barrier for electrons is 0.4 eV in place of 1.4. Measured barriers are nearer the latter."], "members": [{"member": "a dangling bond on As, backed by two Ga and one Al, at H107, 1.0 Å into the GaAs from interface 2, the lower As-terminated (001) face of GaAs under Al₂O₃", "note": "In HSE06 the path passes a well of at least 0.24 eV, so it is more than one step, and only one of its tops was climbed.", "HSE06": -0.19, "HISS": -0.19, "r²SCAN": -0.18, "r²SCAN+rVV10": -0.17, "RPBE": -0.17}, {"member": "a dangling bond on As, backed by two Ga and one As, at H108, 1.6 Å into the GaAs from interface 2, the lower As-terminated (001) face of GaAs under Al₂O₃", "note": "In HSE06 and r²SCAN the program warned that an end may lie above its minimum, which would make the barrier from it too low. In HSE06 the path passes a well of at least 1.02 eV, so it is more than one step, and only one of its tops was climbed. In HSE06 the path dips at least 0.06 eV under its start on that side of the top, so the barrier from that dip is higher. In HSE06 the path dips at least 0.99 eV under its end on that side of the top, so the barrier from that dip is higher. In r²SCAN the path from the start has to climb at least 0.96 eV out of a well past the top, which is more than its barrier. So no rate is given that way. In r²SCAN the path passes a well of at least 0.96 eV, so it is more than one step, and only one of its tops was climbed. In r²SCAN the path dips at least 0.91 eV under its end on that side of the top, so the barrier from that dip is higher.", "HSE06": 0.0, "HISS": 0.0, "r²SCAN": 0.0, "r²SCAN+rVV10": 0.0, "RPBE": 0.0}, {"member": "a dangling bond on As, backed by two Ga, at H106, 0.7 Å into the GaAs from interface 1, the upper As-terminated (001) face of GaAs under Al₂O₃", "note": "In HSE06 and r²SCAN the program warned that an end may lie above its minimum, which would make the barrier from it too low. In HSE06 the path passes a well of at least 0.68 eV, so it is more than one step, and only one of its tops was climbed. In HSE06 the path dips at least 0.55 eV under its start on that side of the top, so the barrier from that dip is higher. In r²SCAN the path passes a well of at least 0.90 eV, so it is more than one step, and only one of its tops was climbed. In r²SCAN the path dips at least 0.55 eV under its end on that side of the top, so the barrier from that dip is higher.", "HSE06": -0.02, "HISS": -0.05, "r²SCAN": -0.06, "r²SCAN+rVV10": -0.06, "RPBE": -0.02}], "agreement": {"margin": 0.05, "all methods": {"on_each_member's_sign": {"agree": 1, "disagree": 0, "too_close_to_tell": 2}, "on_each_pair's_order": {"agree": 2, "disagree": 0, "too_close_to_tell": 1}}, "HISS against HSE06": {"on_each_member's_sign": {"agree": 1, "disagree": 0, "too_close_to_tell": 2}, "on_each_pair's_order": {"agree": 2, "disagree": 0, "too_close_to_tell": 1}, "mean_difference": -0.01, "mean_absolute_difference_as_percent_of_the_mean_size": 14.3, "mean_absolute_difference_in_changes_between_members_as_percent_of_their_mean_size": 15.8}, "r²SCAN against HSE06": {"on_each_member's_sign": {"agree": 1, "disagree": 0, "too_close_to_tell": 2}, "on_each_pair's_order": {"agree": 2, "disagree": 0, "too_close_to_tell": 1}, "mean_difference": -0.01, "mean_absolute_difference_as_percent_of_the_mean_size": 23.8, "mean_absolute_difference_in_changes_between_members_as_percent_of_their_mean_size": 26.3}, "r²SCAN+rVV10 against HSE06": {"on_each_member's_sign": {"agree": 1, "disagree": 0, "too_close_to_tell": 2}, "on_each_pair's_order": {"agree": 2, "disagree": 0, "too_close_to_tell": 1}, "mean_difference": -0.00667, "mean_absolute_difference_as_percent_of_the_mean_size": 28.6, "mean_absolute_difference_in_changes_between_members_as_percent_of_their_mean_size": 31.6}, "RPBE against HSE06": {"on_each_member's_sign": {"agree": 1, "disagree": 0, "too_close_to_tell": 2}, "on_each_pair's_order": {"agree": 2, "disagree": 0, "too_close_to_tell": 1}, "mean_difference": 0.00667, "mean_absolute_difference_as_percent_of_the_mean_size": 9.5, "mean_absolute_difference_in_changes_between_members_as_percent_of_their_mean_size": 10.5}}}, {"quantity": "the top's height over the separated reactants, with the site neutral, any molecule in the gas and any carrier at the band edge of GaAs, in eV", "methods_and_checks": ["Plane-wave PAW DFT, with waves that fade out about a cutoff of 510 eV and end at 561, the one k-point (¼, ¼, ¼) and 0.01 eV of Gaussian smearing. A learned potential proposed each route, and r²SCAN and HSE06 each relaxed its ends and its elastic band, unless a member's note says otherwise. The other hybrids are single points on HSE06's path, and the other functionals on r²SCAN's. Each member has its own lowest route, so the partner atoms can differ, as well as what the series changes. A route has a start and an end. Each is this route's own local minimum, with the reactants or the products side by side, and their lowest form can lie well under it. Against 10 measured activation energies of H₂'s reaction with dangling bonds and of the H's loss, with zero-point terms, HSE06 was 0.35 eV off on average (16% of their size). That missed our marks, but beat predicting no change between like cases. The others' mean misses were: HISS 0.36 eV (17%), r²SCAN 0.39 eV (18%). At the Si and Ge of a channel, its barriers counted from H₂ in the gas were on average 0.33 eV too low (21%), and its energies to free an H atom 0.48 eV too high (18%). Some of the measured barriers count from H₂ dissolved in the oxide, which could move that first error by 0.1 eV (6%) either way. Those are all in Si, SiGe, SiC or SiO₂, and no other material's, passivant's or step's energy was checked. On Al₂O₃ on As-terminated GaAs(001): Its faces' As was allowed to bond to the film's metal but not to O, which sets a large dipole. Eight As atoms there are threefold. In HSE06 the film's bands, and probably its defects' levels with them, lie 1.0 eV lower against the channel than on a cation-terminated (001) face, and the barrier for electrons is 0.4 eV in place of 1.4. Measured barriers are nearer the latter."], "members": [{"member": "a dangling bond on As, backed by two Ga and one Al, at H107, 1.0 Å into the GaAs from interface 2, the lower As-terminated (001) face of GaAs under Al₂O₃", "note": "In HSE06 the path passes a well of at least 0.24 eV, so it is more than one step, and only one of its tops was climbed.", "HSE06": 1.91, "HISS": 1.89, "r²SCAN": 1.86, "r²SCAN+rVV10": 1.78, "RPBE": 2.25}, {"member": "a dangling bond on As, backed by two Ga and one As, at H108, 1.6 Å into the GaAs from interface 2, the lower As-terminated (001) face of GaAs under Al₂O₃", "note": "In HSE06 and r²SCAN the program warned that an end may lie above its minimum, which would make the barrier from it too low. In HSE06 the path passes a well of at least 1.02 eV, so it is more than one step, and only one of its tops was climbed. In HSE06 the path dips at least 0.06 eV under its start on that side of the top, so the barrier from that dip is higher. In HSE06 the path dips at least 0.99 eV under its end on that side of the top, so the barrier from that dip is higher. In r²SCAN the path from the start has to climb at least 0.96 eV out of a well past the top, which is more than its barrier. So no rate is given that way. In r²SCAN the path passes a well of at least 0.96 eV, so it is more than one step, and only one of its tops was climbed. In r²SCAN the path dips at least 0.91 eV under its end on that side of the top, so the barrier from that dip is higher.", "HSE06": 1.12, "HISS": 1.23, "r²SCAN": 0.91, "r²SCAN+rVV10": 0.81, "RPBE": 1.23}, {"member": "a dangling bond on As, backed by two Ga, at H106, 0.7 Å into the GaAs from interface 1, the upper As-terminated (001) face of GaAs under Al₂O₃", "note": "In HSE06 and r²SCAN the program warned that an end may lie above its minimum, which would make the barrier from it too low. In HSE06 the path passes a well of at least 0.68 eV, so it is more than one step, and only one of its tops was climbed. In HSE06 the path dips at least 0.55 eV under its start on that side of the top, so the barrier from that dip is higher. In r²SCAN the path passes a well of at least 0.90 eV, so it is more than one step, and only one of its tops was climbed. In r²SCAN the path dips at least 0.55 eV under its end on that side of the top, so the barrier from that dip is higher.", "HSE06": 1.53, "HISS": 1.71, "r²SCAN": 1.43, "r²SCAN+rVV10": 1.31, "RPBE": 1.53}], "agreement": {"margin": 0.05, "all methods": {"on_each_member's_sign": {"agree": 3, "disagree": 0}, "on_each_pair's_order": {"agree": 3, "disagree": 0}}, "HISS against HSE06": {"on_each_member's_sign": {"agree": 3, "disagree": 0}, "on_each_pair's_order": {"agree": 3, "disagree": 0}, "mean_difference": 0.09, "mean_absolute_difference_as_percent_of_the_mean_size": 6.8, "mean_absolute_difference_in_changes_between_members_as_percent_of_their_mean_size": 25.3}, "r²SCAN against HSE06": {"on_each_member's_sign": {"agree": 3, "disagree": 0}, "on_each_pair's_order": {"agree": 3, "disagree": 0}, "mean_difference": -0.12, "mean_absolute_difference_as_percent_of_the_mean_size": 7.9, "mean_absolute_difference_in_changes_between_members_as_percent_of_their_mean_size": 20.3}, "r²SCAN+rVV10 against HSE06": {"on_each_member's_sign": {"agree": 3, "disagree": 0}, "on_each_pair's_order": {"agree": 3, "disagree": 0}, "mean_difference": -0.22, "mean_absolute_difference_as_percent_of_the_mean_size": 14.5, "mean_absolute_difference_in_changes_between_members_as_percent_of_their_mean_size": 22.8}, "RPBE against HSE06": {"on_each_member's_sign": {"agree": 3, "disagree": 0}, "on_each_pair's_order": {"agree": 3, "disagree": 0}, "mean_difference": 0.15, "mean_absolute_difference_as_percent_of_the_mean_size": 9.9, "mean_absolute_difference_in_changes_between_members_as_percent_of_their_mean_size": 43.0}}}]}